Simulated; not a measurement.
{"formula": "Y3ScO6", "space_group": "Cmc2_1", "property": "surface energy and band edges", "of": {"face": "(1 1 1)", "terminations": ["half a plane of O, with O at 0.11 Å beneath it as cut", "half a plane of O, with Y at 0.36 Å beneath it as cut"]}, "method": {"name": "r²SCAN on a slab", "program": "dft"}, "notes": ["The cut leaves half of one plane on each side, and a face that ends in a whole plane can have very different values.", "The cut breaks 17.6 Y–O (2.25 to 2.76 Å) and 3.2 Sc–O (1.98 to 2.15 Å) bonds per nm², for the two new faces together.", "The slab's two sides differ, so its energy and stress are their means, and any pair of numbers is in the order of the terminations.", "The slab is bare and stoichiometric. A learned potential (PET-OMat) chose its cut.", "The remaining notes are on the crystal's structure and ground state.", "The gap in r²SCAN is typically 20 to 30% too narrow, by our tests."], "caution": "Some of these results are doubtful; see the notes after them.", "structure": {"cell": {"a": 8.909, "b": 10.938, "c": 5.533}, "sites": [["Y", "4a", 0, 0.1028, 0], ["Y", "8b", 0.1998, 0.3874, 0.053], ["Sc", "4a", 0, 0.3388, 0.57], ["O", "4a", 0, 0.2775, 0.2254], ["O", "4a", 0, 0.4825, 0.8346], ["O", "8b", 0.1557, 0.2477, 0.7494], ["O", "8b", 0.1608, 0.0147, 0.2743]], "relaxed_in": "r²SCAN", "starting_structure": "a calculated one from the Alexandria database", "slab": {"atoms": 100, "thickness_A": 21.6, "surface_cell": {"a": 7.05, "b": 8.96, "gamma": 80.8}}}, "values": {"mean_surface_energy_J_per_m2": null, "ionisation_energy_eV": null, "electron_affinity_eV": null}, "ground_state": {"method": "r²SCAN", "program": "dft", "energy_above_hull_meV_per_atom": 66, "magnetic_order": "none"}, "notes_on_the_results": {"notes": ["As cut, the slab has an electric field inside, from a polar cut or from charge that passes between its sides, and it wasn't relaxed. Another termination of this face needn't have one. Such a field tilts a slab's levels, and makes its energy depend on its thickness. So its figures are unreliable, and none is given as a value.", "The remaining notes are on the crystal's structure and ground state.", "The crystal lies 66 meV per atom above another structure of this formula, one built by analogy with a form of Ho₃ScO₆, in space group R-3."], "on_the_method": {"known_error": "None applies, since it gives no value."}}, "run_times": {"this_property": ["The learned potential PET-OMat, first guess at the structure, which DFT may not use (20 atoms): 13 s on 4 vCPUs (Intel Xeon).", "The learned potential PET-OMat, screening and relaxations of candidate slabs, 4 runs (at most 128 atoms): from 3.0 min (1 face) to 8.2 min (13 faces) on 16 vCPUs (AMD EPYC), summing to 18 min.", "r²SCAN relaxation in a fixed cell, 4 runs (cell with vacuum): from 21 s (40 atoms, 9 k-points, 6 steps) to 56 s (100 atoms, 6 k-points, 7 steps) on 16 vCPUs (Intel Xeon), summing to 2.7 min.", "r²SCAN single point, 13 runs: from 9 s (40 atoms, 12 k-points, cell with vacuum) to 12 min (100 atoms, 56 k-points, cell with vacuum) on 16 vCPUs, summing to 33 min.", "r²SCAN single point, 5 runs: from 24 s (20 atoms, 48 k-points) to 47 s (20 atoms, 63 k-points) on 4 vCPUs (Intel Xeon), summing to 2.9 min.", "r²SCAN single point with band energies, 2 runs (cell with vacuum): 2.0 min (60 atoms, 12 k-points, bands at 22 k-points) and 2.7 min (100 atoms, 8 k-points, bands at 18 k-points) on 16 vCPUs (Intel Xeon).", "r²SCAN single point with band energies (20 atoms, 36 k-points, bands at 1 k-point): 17 s on 4 vCPUs (Intel Xeon).", "HSE06 single point with band energies (20 atoms, 36 k-points, bands at 3 k-points): 62 s on 16 vCPUs (Intel Xeon).", "HSE06 single point, 2 runs (6 k-points, cell with vacuum): 69 s (40 atoms) and 71 s (60 atoms) on 16 vCPUs.", "Together these used 17 vCPU-hours.", "These runs were for 5 cuts of its faces together."]}}